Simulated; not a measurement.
{"formula": "Y3GaS", "space_group": "P2_1/m", "property": "orbital make-up of the electronic states", "method": {"name": "r²SCAN+rVV10, with Löwdin's projections of the states", "program": "our DFT code", "known_error": "In our tests on 61 crystals, our DFT code and VASP agreed within 0.05 eV on a centre and 1 point on a share nine times in ten, but another choice of orbitals often changes a share by 10 to 60% of itself, and typically moves a centre by 0.1 eV, or by 0.3 for an early metal's d and 0.7 for a metal's p."}, "notes": ["Our DFT code projects the states on free atoms' orbitals, made orthogonal by Löwdin's method, and our own script averages over energy, so counts and shares are approximate.", "A shell's centre is the mean energy of the middle 80% of its filled states, over all its element's atoms, and its marks are the means around their 10% and 90% points. Its count includes its share of the bonds, so a formally empty shell has one too.", "Energies are from the Fermi level, and states are counted down to −17 eV. A shell may have gaps between its marks, so its centre is a mean and needn't be a level. Weight in a distant band can pull a mark far out, and the centre too.", "Densities of states are of both spins, and are converged to about 5%, except beside narrow peaks and in dips. Those at the Fermi level are averaged over about 0.1 eV, so beside a steep edge they take in its tail.", "The rest of the states lies in shells that aren't named, such as most elements' outer s, or in no orbital, as between the atoms. Most metals' empty p shells aren't projected on, so their neighbours' counts and shares take in part of that weight.", "The d shell of Y is wide enough to take in part of the neighbours' states, so its weight in the filled states and at the Fermi level can be too high."], "caution": "The crystal's structure or ground state is in some doubt; see the notes after the results.", "values": {"filled_shells": {"Y 4d": {"electrons_per_atom": 2.0, "centre_eV": -2.19, "lower_mark_eV": -7.0, "upper_mark_eV": -0.3}, "Ga 4s": {"electrons_per_atom": 1.2, "centre_eV": -6.22, "lower_mark_eV": -7.0, "upper_mark_eV": -4.8}, "Ga 4p": {"electrons_per_atom": 2.6, "centre_eV": -1.57, "lower_mark_eV": -2.9, "upper_mark_eV": -0.7}, "S 3p": {"electrons_per_atom": 4.6, "centre_eV": -5.17, "lower_mark_eV": -6.0, "upper_mark_eV": -4.3}}, "states_at_the_fermi_level_per_eV_per_atom": 0.49, "mean_states_per_eV_per_atom_in_ranges_from_the_fermi_level": {"−1.5 to 0 eV": 0.69, "−0.3 to 0 eV": 0.45, "0 to 0.3 eV": 0.67, "0 to 1.5 eV": 0.68}, "shares_at_the_fermi_level_percent": {"Y 4d": 78, "Ga 4p": 11, "S 3p": 1, "the rest": 9}, "states_at_the_fermi_level_per_eV_per_atom_of_its_element": {"Y 4d": 0.63, "Ga 4s": 0.008, "Ga 4p": 0.28, "S 3p": 0.036}}, "structure": {"cell": {"a": 7.917, "b": 3.911, "c": 8.326, "beta": 98.66}, "sites": [["Y", "2e", 0.0802, 0.25, 0.3172], ["Y", "2e", 0.3052, 0.25, 0.9704], ["Y", "2e", 0.612, 0.25, 0.371], ["Ga", "2e", 0.6528, 0.25, 0.7528], ["S", "2e", 0.151, 0.25, 0.6497]], "relaxed_in": "r²SCAN+rVV10", "starting_structure": "a calculated one from the Alexandria database"}, "ground_state": {"method": "r²SCAN+rVV10", "program": "our DFT code", "energy_above_hull_meV_per_atom": 64, "magnetic_order": "antiferromagnetic", "kind_of_order_is_decided_in_this_method": false}, "notes_on_the_results": {"notes": ["Within 1.5 eV of the Fermi level the density of states, per eV and atom and averaged over about 0.1 eV, is highest (1.02) at −1.35 eV. It stays above half of that from −1.73 to −0.83 eV, which reaches beyond those 1.5 eV. Within 1.5 eV of the Fermi level it is lowest (0.44) at −0.10 eV.", "The remaining notes are on the crystal's structure and ground state.", "Another structure of this formula, one built by analogy with a form of Zr₃GaS, in space group Cmcm, lies 54 meV per atom below the crystal.", "The magnetic order is undecided, since the lowest states are too close to rank with confidence. Only some starts reach its moments, and DFT often gives such a metal moments that the real one lacks, so this one's may not be real."]}, "run_times": {"this_property": ["Our DFT code, r²SCAN+rVV10 single point with density of states (20 atoms, 135 k-points, 612-point k-mesh for the density of states, spin-polarised): 1.9 min on 16 vCPUs (AMD EPYC)."]}}